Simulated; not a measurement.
{"formula": "Ca2MgCu4", "space_group": "I4/mcm", "property": "relaxed structure and formation energy", "method": {"name": "r²SCAN", "program": "dft", "known_error": "On alloys and other crystals with few anions or none in our tests, it missed measured formation enthalpies by 0.05 eV per atom and volumes by 1.5% on average. Its competing phases and elements may have used any of our builds. Put on one zero, their energies agreed within 0.13 meV per atom in nine of ten, but about one magnetic run in fifty ended in another state."}, "notes": ["A learned potential took the relaxation's first steps, and DFT finished it. No distortion of lower symmetry was looked for, except any that an order of spins or orbitals brings, so the crystal may be unstable against one.", "The hull is built from a list of measured and predicted phases of these elements, in the same method. Most of those were relaxed by a learned potential and then loosely by DFT, which in a few left the potential's cell as it was.", "In our tests the cohesive energies of 22 transition metals missed by 0.4 eV per atom on average, and a compound carries its elements' errors in proportion.", "The states at the Fermi level are averaged over about 0.1 eV.", "The formation energy is relative to fcc Ca, hcp Mg and fcc Cu.", "Our list of phases has no other structure of this formula, so none was compared."], "values": {"formation_energy_eV_per_atom": -0.046, "energy_above_hull_meV_per_atom": 71, "cohesive_energy_eV_per_atom": 3.11, "band_gap_eV": 0.0, "states_at_fermi_level_per_eV_per_atom": 0.37, "unenhanced_sommerfeld_coefficient_mJ_per_K2_per_mol_of_atoms": 0.88, "density_g_per_cm3": 4.16, "volume_Å3_per_atom": 20.47, "magnetic_order": "none", "dimensions_of_bonding": 3, "is_polar": false, "nearest_neighbours_Å": {"Cu–Cu": 2.36, "Mg–Cu": 2.89, "Ca–Cu": 2.93}, "neighbours": {"Ca": "8 Cu (2 at 2.93, 2 at 3.02 and 4 at 3.14 Å), 1 Ca at 3.46 Å and 4 Mg at 3.79 Å", "Mg": "8 Cu at 2.89 Å and 8 Ca at 3.79 Å", "Cu": "3 Cu (2 at 2.36 and 1 at 2.37 Å), 2 Mg at 2.89 Å and 4 Ca (1 at 2.93, 1 at 3.02 and 2 at 3.14 Å) [1 more Cu at 3.09 Å]"}, "lowest_mixture_of_other_formulas": [{"formula": "CaMg2Cu9", "space_group": "P6_3/mmc", "share_of_atoms": 0.476, "formation_energy_eV_per_atom": -0.123, "structure_is_from": "OQMD"}, {"formula": "CaCu", "space_group": "P2_1/m", "share_of_atoms": 0.429, "formation_energy_eV_per_atom": -0.108, "structure_is_from": "the Materials Project"}, {"formula": "CaMg2", "space_group": "P6_3/mmc", "share_of_atoms": 0.095, "formation_energy_eV_per_atom": -0.131, "structure_is_from": "the Materials Project"}], "energy_above_that_mixture_meV_per_atom": 71}, "structure": {"cell": {"a": 7.47, "c": 10.271}, "sites": [["Ca", "8h", 0.1636, 0.6636, 0], ["Mg", "4a", 0, 0, 0.25], ["Cu", "16l", 0.1461, 0.6461, 0.2931]], "relaxed_in": "r²SCAN", "before_relaxation": {"source": "a calculated one from the Alexandria database", "space_group": "I4/mcm", "cell": {"a": 7.542, "c": 10.278}, "sites": [["Ca", "8h", 0.1632, 0.6632, 0], ["Mg", "4a", 0, 0, 0.25], ["Cu", "16l", 0.1462, 0.6462, 0.2961]]}}, "notes_on_the_results": {"notes": ["No lower state came from starting with parallel spins."]}, "run_times": {"relaxation_and_ground_state": ["The learned potential PET-MAD, first guess at the structure, which DFT may not use (14 atoms): 14 s on 4 vCPUs (AMD EPYC).", "r²SCAN single point, 5 runs (14 atoms): from 10 s (5×5×5 k-mesh, light settings) to 45 s (5×5×5 k-mesh, spin-polarised, light settings) on 4 vCPUs (Intel Xeon), summing to 2.5 min.", "r²SCAN relaxation, 2 runs (14 atoms, 4 steps): 11 s (5×5×5 k-mesh) and 17 s (7×7×7 k-mesh) on 16 vCPUs (Intel Xeon).", "r²SCAN single point with band energies (14 atoms, 192 k-points, bands at 94 k-points): 19 s on 16 vCPUs (Intel Xeon).", "Together these used 24 vCPU-minutes."]}}